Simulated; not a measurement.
{"formula": "Fe3CuSb12", "space_group": "R-3", "property": "Mössbauer parameters", "of": {"nucleus": "121Sb"}, "method": {"name": "r²SCAN", "program": "dft", "known_error": "These runs use the DFT code's usual PAW data, as the ground state did."}, "notes": ["The parameters are for atoms at rest. Velocities are for the γ ray of 37.13 keV. The coupling is eQVzz, for the ground level's tabulated quadrupole moment Q of −543 mb (Stone, IAEA, INDC(NDS)-0833, 2021). A site's number counts its element's sites in the structure's order.", "The hyperfine field rests on the calculated magnetic order, leaves out its orbital and dipolar parts, and isn't given as a value. At Sb in Pd₂MnSb it was 15% too large (Phys. Rev. C 13, OSTI 7362589).", "Spin–orbit coupling is left out, which can move the gradients at and beside Sb. In our tests it moved some heavy elements' by next to nothing, and Bi's in Bi₂Se₃ by over half.", "The gradients are those of the magnetic state, whose order, uneven filling of the orbitals or slight distortion can give a site a gradient or an asymmetry that the structure's symmetry forbids.", "A range runs over a site's atoms, which the magnetic state makes differ.", "The remaining notes are on the crystal's structure and ground state.", "r²SCAN puts the magnetic metals Cr, Fe and Co too low in energy beside many of their compounds, so one that has been made can seem unstable, most of all where that element is among its competing phases.", "r²SCAN can give a metal moments that are too large, or that the real one lacks, and can choose the wrong order."], "caution": "The crystal's structure or ground state is in some doubt; see the notes after the results.", "values": {"sites": {"Sb1": {"isomer_shift_mm_per_s": {"from": -1.08, "to": -1.06}, "quadrupole_coupling_mm_per_s": {"from": 5.74, "to": 8.57}, "Vzz_1e21_V_per_m2": {"from": -19.6, "to": -13.1}, "asymmetry": {"from": 0.05, "to": 0.45}, "Vzz_axis": "towards a neighbouring Fe", "contact_hyperfine_field_T": null}, "Sb2": {"isomer_shift_mm_per_s": {"from": -0.74, "to": -0.64}, "quadrupole_coupling_mm_per_s": {"from": 10.17, "to": 13.21}, "Vzz_1e21_V_per_m2": {"from": -30.1, "to": -23.2}, "asymmetry": {"from": 0.51, "to": 0.57}, "contact_hyperfine_field_T": null}}, "mean_isomer_shift_mm_per_s": -0.87}, "structure": {"cell": {"a": 12.949, "c": 7.948}, "sites": [["Fe", "9d", 0.5, 0, 0.5], ["Cu", "3b", 0, 0, 0.5], ["Sb", "18f", 0.0075, 0.1778, 0.326], ["Sb", "18f", 0.0574, 0.783, 0.1145]], "relaxed_in": "r²SCAN", "starting_structure": "a calculated one, made by putting other elements into a structure from the Materials Project or the Crystallography Open Database and relaxing it with the learned potential PET-OMat"}, "ground_state": {"method": "r²SCAN", "program": "dft", "energy_above_hull_meV_per_atom": 47, "magnetic_order": "antiferromagnetic"}, "notes_on_the_results": {"notes": ["At Sb1 the calculation gives a contact hyperfine field of size 0.7 to 1.7 T.", "At Sb2 the calculation gives a contact hyperfine field of size 0.0 to 4.1 T.", "By Löwdin's projections in the DFT code, Sb1's valence shell holds 1.74 s and 3.31 p electrons, of which the p orbital along the axis of Vzz holds 1.19 electrons, and the two across it 1.06 each on average; Sb2's valence shell holds 1.71 s and 3.27 p electrons, of which the p orbital along the axis of Vzz holds 1.24 electrons, and the two across it 1.01 each on average. These counts move charge from anions to cations, so they compare only between sites with like neighbours, and to about 0.03 electron. In our tests such counts followed large changes of a gradient, but not always those of about 10%. In a few test crystals an s electron was worth about −19 mm/s of shift, and a p electron +1.", "The isomer shift is against InSb, from the density at the nucleus by a straight line that is fitted to the measured shifts of 16 sites. How well it ranks similar crystals hasn't been tested.", "The remaining notes are on the crystal's structure and ground state.", "In its magnetic order, a distortion strains the crystal by up to 0.5% and shifts atoms by up to 0.05 Å, which is averaged out in the structure that is given.", "The ground state's bands, in r²SCAN, touch or overlap only slightly, and that functional can close a real gap."]}, "run_times": {"this_property": ["r²SCAN single point with electric field gradients (32 atoms, 140 k-points, spin-polarised): 10 min on 60 vCPUs (Intel Xeon).", "r²SCAN single point with electric field gradients on a coarser k-mesh as a check (32 atoms, 80 k-points, spin-polarised): 6.3 min on 16 vCPUs (Intel Xeon).", "r²SCAN single point (32 atoms, 128 k-points, spin-polarised): 13 min on 16 vCPUs (AMD EPYC).", "Together these used 15 vCPU-hours."]}}